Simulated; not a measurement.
{"formula": "Ga2TeS2", "space_group": "I4_1md", "property": "point defect", "of": {"defect": "Si on Ga's site"}, "method": {"name": "HSE06 supercell at one k-point, with the atoms held where r²SCAN+rVV10 left them after a search in PBEsol, and corrected for its size", "program": "VASP 6.6.1, with our DFT code for the band gap and the permittivities, and pydefect 0.10.1 for the correction", "known_error": "Twenty donors' levels were 0.13 eV from measured ones on average, but the eight deeper than 0.1 eV were 0.3 off and the worst 1.2."}, "notes": ["Charges from +1 to −1 were calculated, in a supercell of 50 atoms whose images lie 10.1 Å apart. There, at one mean-value k-point, away from Γ, VASP relaxed twelve defect structures with PBEsol, and then, with r²SCAN+rVV10, the best at each charge that the defect held. A relaxation stops, often at its first step in the second functional, once it is predicted to gain under 4 meV more in the first or 8 meV in the second, and that gain is counted. One that runs out of steps may have up to 50 meV left. The size correction (after Kumagai and Oba) uses a static permittivity of 7.4 to 9.1 by axis.", "Only the nearest neighbours are listed, so longer bonds may be left out.", "The remaining notes are on the crystal's structure and ground state.", "The gap in r²SCAN+rVV10 is typically 20 to 30% too narrow, by our tests.", "With spin–orbit coupling a gap in r²SCAN+rVV10 is usually too narrow, so it needn't be nearer the real one than the gap without."], "caution": "Some of these results are doubtful; see the notes after them.", "structure": {"cell": {"a": 7.079, "c": 10.117}, "sites": [["Ga", "8b", 0, 0.2222, 0], ["Te", "4a", 0, 0, 0.5883], ["S", "8b", 0, 0.2579, 0.2248]], "relaxed_in": "r²SCAN+rVV10", "starting_structure": "a calculated one from the Materials Project"}, "values": {"host_band_gap_eV": 3.02, "stable_charges": [1, -1], "transition_levels": [{"charges": "+1/-1", "above_valence_band_eV": 2.29, "below_conduction_band_eV": 0.73}]}, "ground_state": {"method": "r²SCAN+rVV10", "program": "our DFT code", "energy_above_hull_meV_per_atom": 0, "magnetic_order": "none"}, "notes_on_the_results": {"notes": ["VASP then ran HSE06 on four of the defect's structures and on the perfect cell, with the atoms held. Those are the states that were stable in r²SCAN or might become so, and the hybrid hasn't tested any other charge. The valence-band top is the perfect cell's highest level, moved by r²SCAN's step from its k-point to the true top, and the gap of 3.0 eV is HSE06's by our DFT code. These values leave out spin–orbit coupling, which narrows the ground state's gap by 0.12 eV.", "As the Fermi level rises through the gap, the defect's charge goes from +1 to −1. (+1/−1) lies 2.29 eV above the valence-band top and 0.73 eV below the conduction-band bottom. It takes more than one electron at once (negative U), and there the charge 0 lies 0.17 eV higher.", "Counting from the valence-band top, the study from r²SCAN+rVV10's energies, in the same gap, has (+1/−1) at 2.24 eV.", "At a charge of +1, it has 3 S at 2.15 to 2.19 Å and 1 Te at 2.51 Å, where Ga had 3 S at 2.29 to 2.34 Å and 1 Te at 2.56 Å. At a charge of −1, it has 3 S at 2.32 Å, where Ga had 3 S at 2.29 to 2.34 Å and 1 Te at 2.56 Å (of which 1 Te is now 3.45 Å away), and one Te atom has moved 1.0 Å away from the defect's site.", "HSE06 often makes so wide a gap too narrow, by a few tenths of an eV or, in the widest, by over 2 eV, so levels may lie further from one edge or both than is given, and one just inside the true gap may be missed."]}, "run_times": {"this_property": ["Our DFT code, r²SCAN single point, 2 runs (10 atoms): 7 s (75 k-points) and 13 s (144 k-points) on 4 vCPUs.", "Our DFT code, r²SCAN single point with band energies, 3 runs (10 atoms, 75 k-points): from 12 s (bands at 4 k-points) to 16 s (bands at 43 k-points) on 4 vCPUs, summing to 42 s.", "Our DFT code, HSE06 single point with band energies (10 atoms, 75 k-points, bands at 2 k-points): 81 s on 16 vCPUs (AMD EPYC).", "Our DFT code, r²SCAN DFPT Γ-point phonons, permittivity and Born charges with their ground state (10 atoms, 75 k-points, further k-points of its own for the field's response): 33 s on 16 vCPUs (AMD EPYC).", "pydefect, finite-size charge corrections, 21 runs: 2 to 5 s each on 4 vCPUs, summing to 59 s.", "Its runs, timed or not, include those on the perfect crystal, and the semilocal search for the defect's structures."]}}